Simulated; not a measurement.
{"formula": "Sc6PdC4", "space_group": "Cmcm", "property": "orbital make-up of the electronic states", "method": {"name": "r²SCAN, with Löwdin's projections of the states", "program": "our DFT code", "known_error": "In our tests on 61 crystals, our DFT code and VASP agreed within 0.05 eV on a centre and 1 point on a share nine times in ten, but another choice of orbitals often changes a share by 10 to 60% of itself, and typically moves a centre by 0.1 eV, or by 0.3 for an early metal's d and 0.7 for a metal's p."}, "notes": ["Our DFT code projects the states on free atoms' orbitals, made orthogonal by Löwdin's method, and our own script averages over energy, so counts and shares are approximate.", "A shell's centre is the mean energy of the middle 80% of its filled states, over all its element's atoms, and its marks are the means around their 10% and 90% points. Its count includes its share of the bonds, so a formally empty shell has one too.", "Energies are from the Fermi level, and states are counted down to −12 eV, or −17 for Sc 3d and C 2p. A shell may have gaps between its marks, so its centre is a mean and needn't be a level. Weight in a distant band can pull a mark far out, and the centre too.", "Densities of states are of both spins, and are converged to about 5%, except beside narrow peaks and in dips. Those at the Fermi level are averaged over about 0.1 eV, so beside a steep edge they take in its tail.", "The rest of the states lies in shells that aren't named, such as most elements' outer s, or in no orbital, as between the atoms. Most metals' empty p shells aren't projected on, so their neighbours' counts and shares take in part of that weight.", "The d shell of Sc is wide enough to take in part of the neighbours' states, so its weight in the filled states and at the Fermi level can be too high."], "structure": {"cell": {"a": 3.392, "b": 11.183, "c": 17.434}, "sites": [["Sc", "4a", 0, 0, 0], ["Sc", "4c", 0, 0.175, 0.25], ["Sc", "8f", 0, 0.2711, 0.5765], ["Sc", "8f", 0, 0.4681, 0.1461], ["Pd", "4c", 0, 0.8647, 0.25], ["C", "8f", 0, 0.0952, 0.1341], ["C", "8f", 0, 0.3635, 0.0409]], "relaxed_in": "r²SCAN", "starting_structure": "a calculated one from the Alexandria database"}, "values": {"filled_shells": {"Sc 3d": {"electrons_per_atom": 1.7, "centre_eV": null, "lower_mark_eV": null, "upper_mark_eV": -0.7}, "Pd 4d": {"electrons_per_atom": 9.4, "centre_eV": -3.64, "lower_mark_eV": -4.1, "upper_mark_eV": -2.8}, "C 2p": {"electrons_per_atom": 3.5, "centre_eV": -1.61, "lower_mark_eV": -3.1, "upper_mark_eV": -0.7}}, "states_at_the_fermi_level_per_eV_per_atom": 0.15, "mean_states_per_eV_per_atom_in_ranges_from_the_fermi_level": {"−1.5 to 0 eV": 0.8, "−0.3 to 0 eV": 0.14, "0 to 0.3 eV": 0.098, "0 to 1.5 eV": 0.42}, "shares_at_the_fermi_level_percent": {"C 2p": 42, "Sc 3d": 40, "Pd 4d": 2, "the rest": 16}, "states_at_the_fermi_level_per_eV_per_atom_of_its_element": {"Sc 3d": 0.11, "Pd 4d": 0.025, "C 2p": 0.17}}, "ground_state": {"method": "r²SCAN", "program": "our DFT code", "energy_above_hull_meV_per_atom": 61, "magnetic_order": "none"}, "notes_on_the_results": {"notes": ["Part of Sc 3d lies far down, among the s bands, which pull its lower mark down to −7.0 eV, and can pull its centre too, which comes out at −2.06 eV, so neither is given as a value.", "Within 1.5 eV of the Fermi level the density of states, per eV and atom and averaged over about 0.1 eV, is highest (1.50) at −1.20 eV. It stays above half of that from −1.63 to −0.73 eV, which reaches beyond those 1.5 eV. Within 1.5 eV of the Fermi level it is lowest (0.069) at +0.20 eV."]}, "run_times": {"this_property": ["Our DFT code, r²SCAN single point with density of states (22 atoms, 363 k-points, 1,600-point k-mesh for the density of states): 73 s on 16 vCPUs (AMD EPYC)."]}}